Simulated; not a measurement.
{"material": "amorphous SiO₂/largely crystalline HfO₂ with an oxide layer of 50% Sm and 50% V", "family": "dipole layers between amorphous silica and largely crystalline hafnia", "design": {"dopant": "Sm", "codopant": "V", "share": 50}, "added_cations_1e14_per_cm2": {"Sm": 3.63, "V": 3.63}, "method": "Learned potentials made this structure. NEP89 quenched the two films, and PET-MAD relaxed them, and then, with every mass set to 25 u, melted the middle of the stack at 5000 K, held it at 3200 K for 4.5 ps, cooled it to 1400 K in 9 ps and then to 100 K, and relaxed it. r²SCAN in our DFT code at 500 eV (PAW, Γ point, dipole correction) then relaxed it for up to 12 steps, towards 0.12 eV/Å. Atoms tagged 0 stayed where the potentials put them, and those tagged 2 moved as one body. The undoped stacks' and crystalline oxides' values were calculated beforehand in our DFT code, with the same PAW files. A threshold shift is the vacuum step of a blank, which is the same stack with a layer of HfO₂, less this stack's. The learned potential is poor for open 4f shells, so it melted Y in place of Sm, and only the DFT relaxation tells the two apart. There Sm is trivalent, with its 4f electrons held in the core, so their levels are left out of the gap.", "check_against_measurements": "This method missed its check: for six elements, differences between mean shifts were 0.32 V off, where 0.25 was allowed and predicting no change gives 0.44. That supports a large change's direction, and not its size. The other quantities are unchecked. No measured shift was compared for Sm. No measured shift was compared for V.", "limits": "There is no silicon channel, gate metal or fixed charge, and the layer was put at the interface by hand. The potentials have no explicit long-range electrostatics. PET-MAD's energies favour large dipoles more than r²SCAN's do, so it probably exaggerates differences between layers. The slab's free faces can set its gap. The melt's height is fixed by an assumed volume for each oxide, which the added thickness mostly repeats.", "note": "This is one small glass. Its step scatters from glass to glass by 0.6 to 1.2 V, depending on the layer, so only the mean of many is a prediction. A state's shares are as our DFT code divides it among the atoms, and another division would give other shares.", "caution": "Some of these results are doubtful; see the notes after them.", "zero_of_the_shifts": "The blank only adds HfO₂ to HfO₂, which should shift nothing, yet its vacuum step lies 0.26 ± 0.05 V from that of the stack with no layer, for an unknown cause. So the zero of these shifts is unsure by about that much, and those from the blank were mostly more negative than the measured ones. This layer's mean shift is negative from the blank and positive from the stack with no layer, so the calculation doesn't show which way it moves a threshold.", "threshold_shift_of_all_cells_V": {"mean": -0.241, "standard_error": 0.066, "cells": 127, "mean_from_the_stack_with_no_layer": 0.026}, "r2SCAN": {"vacuum_step_hafnia_less_silica_eV": -1.517, "slab_gap_eV": 2.257, "highest_filled_state_shares": {"Si": 0.0, "O": 0.96, "Hf": 0.04, "V": 0.0, "Sm": 0.0}, "lowest_empty_state_shares": {"Si": 0.0, "O": 0.24, "Hf": 0.02, "V": 0.73, "Sm": 0.01}, "threshold_shift_V": 0.099, "largest_force_left_eV_per_angstrom": 0.062, "dopants": {"Sm": {"effective_coordination_number": 6.0, "oxygen_bond_angstrom": 2.372, "share_of_its_oxygens_on_Si": 0.19, "share_of_its_oxygens_on_Hf": 0.81}, "V": {"effective_coordination_number": 3.81, "oxygen_bond_angstrom": 1.714, "share_of_its_oxygens_on_Si": 0.18, "share_of_its_oxygens_on_Hf": 0.71}}, "Si_O_Si_bridges": 43, "oxygens_on_one_Si": 10, "O_O_bonds": 0}, "structure_from_the_learned_potentials": {"cell_angstrom": [10.5, 10.5, 30.0], "elements": "Si O O Si Si Si Si O O Si Si O Si O O O O O O Si O O Si O O O O Si O Si O Si O O O O O O Si O O O Si O Si O Si Si O Si O Si Si O O Si O O O O O O O Si O Si O O O O O O O O O Hf Hf Hf O O O Hf O Hf O Hf O Hf Hf Hf O O O Hf O O Hf Hf O O Hf Hf O O O Hf O O Hf O O Hf O O O O O Hf Hf O O Hf O O Hf O O Hf Hf O O O O O O O O O O O Hf O O O O O O O O O V Sm O Sm O O O V O O O V O Sm V O Sm O", "tags": "000110000011010101110110011001011111011101001111100011011110010010101010121212222212222122112112112121211122111211212122112212222111211211211122111111111111111111111111", "positions_angstrom": [[0.76, 0.581, 6.076], [4.452, 4.374, 8.241], [8.65, 3.185, 6.964], [3.761, 3.31, 12.33], [10.052, 5.402, 10.352], [4.683, 7.5, 6.775], [5.706, 1.906, 6.168], [0.191, 9.733, 6.782], [2.17, 0.05, 5.423], [8.631, 1.666, 6.375], [6.288, 7.463, 10.753], [4.694, 7.709, 10.481], [9.533, 9.768, 7.925], [0.944, 6.271, 13.296], [4.379, 6.017, 6.162], [9.004, 5.347, 11.601], [1.183, 1.844, 7.001], [9.179, 2.442, 16.118], [6.26, 6.623, 12.15], [8.437, 1.539, 12.281], [5.341, 3.475, 5.903], [5.908, 10.245, 9.345], [5.36, 6.831, 13.496], [3.704, 10.429, 7.678], [3.813, 7.754, 8.131], [5.317, 0.155, 11.904], [10.229, 6.961, 9.913], [9.352, 4.511, 7.568], [2.787, 3.875, 6.265], [1.196, 4.8, 12.616], [4.206, 8.718, 5.784], [5.49, 4.048, 14.723], [10.302, 9.584, 9.384], [5.792, 5.637, 14.507], [7.892, 0.781, 13.651], [7.608, 0.992, 10.993], [7.197, 1.58, 5.625], [7.081, 8.84, 11.122], [3.301, 4.278, 9.398], [1.56, 3.085, 16.444], [8.646, 0.603, 7.618], [3.956, 3.706, 10.764], [1.56, 3.396, 7.212], [2.054, 3.38, 8.757], [3.371, 7.366, 9.603], [2.651, 4.28, 12.985], [0.455, 8.402, 10.319], [3.76, 0.494, 11.572], [2.057, 8.203, 10.008], [7.62, 7.162, 7.924], [9.89, 1.242, 5.382], [4.726, 0.668, 8.708], [6.505, 10.327, 10.852], [2.889, 9.75, 12.067], [8.622, 8.436, 7.92], [9.054, 4.358, 12.894], [7.05, 6.829, 9.448], [3.768, 0.987, 9.988], [5.07, 3.463, 13.262], [9.582, 4.357, 9.164], [0.354, 4.46, 6.933], [0.441, 8.682, 11.926], [4.675, 0.869, 5.448], [4.265, 4.461, 6.617], [0.065, 3.781, 13.149], [3.661, 10.243, 6.053], [2.936, 5.824, 9.677], [8.454, 5.859, 7.339], [0.958, 4.88, 11.006], [5.608, 1.663, 7.785], [8.104, 3.114, 12.543], [6.298, 7.531, 7.036], [1.947, 5.828, 17.288], [6.483, 1.583, 24.616], [4.457, 3.081, 18.643], [5.044, 1.582, 23.09], [3.874, 10.446, 20.488], [10.3, 5.077, 23.086], [6.157, 10.331, 22.803], [8.927, 5.076, 24.554], [3.631, 6.837, 22.61], [10.295, 1.581, 23.087], [5.588, 10.312, 19.351], [5.042, 8.583, 23.095], [3.629, 10.335, 22.607], [7.63, 10.33, 24.188], [8.889, 3.322, 22.602], [8.69, 7.008, 20.52], [7.633, 6.829, 24.188], [7.633, 3.326, 24.186], [9.63, 6.875, 18.769], [2.181, 4.076, 19.243], [3.671, 8.587, 24.568], [0.631, 5.481, 19.003], [2.464, 9.538, 19.402], [8.883, 6.832, 22.603], [0.468, 10.254, 19.582], [5.864, 8.419, 18.782], [1.231, 8.582, 24.615], [7.831, 5.2, 20.51], [2.38, 6.832, 24.192], [3.434, 3.079, 20.516], [6.166, 3.33, 22.794], [9.814, 1.479, 20.785], [6.594, 1.616, 17.421], [7.45, 1.21, 15.559], [0.916, 3.329, 22.795], [6.488, 5.078, 24.615], [8.953, 3.573, 20.342], [9.684, 4.075, 18.477], [0.559, 8.993, 17.854], [2.382, 3.329, 24.189], [4.421, 7.012, 18.732], [7.245, 8.33, 20.333], [0.909, 6.831, 22.802], [10.157, 8.723, 20.936], [0.907, 10.332, 22.801], [3.641, 6.728, 20.54], [2.378, 10.333, 24.192], [8.923, 8.581, 24.558], [3.24, 9.227, 14.715], [9.108, 8.689, 17.339], [3.673, 1.582, 24.564], [3.638, 3.328, 22.606], [2.21, 8.223, 13.125], [6.158, 6.832, 22.804], [1.236, 5.079, 24.615], [10.294, 8.582, 23.088], [5.049, 5.079, 23.091], [1.87, 6.9, 19.769], [8.878, 5.252, 14.253], [7.271, 7.958, 17.551], [8.879, 10.332, 22.601], [4.444, 4.966, 20.958], [4.88, 1.681, 21.033], [6.483, 8.581, 24.618], [2.353, 1.388, 20.418], [6.845, 4.229, 17.888], [1.23, 1.585, 24.616], [4.592, 8.506, 20.979], [2.98, 4.106, 17.288], [5.593, 0.321, 15.272], [3.676, 5.08, 24.56], [8.923, 1.576, 24.56], [9.946, 1.054, 12.255], [10.394, 5.058, 20.904], [6.855, 3.305, 15.232], [9.561, 6.823, 16.116], [3.268, 1.785, 12.406], [3.777, 6.975, 13.152], [0.34, 1.828, 16.497], [8.498, 4.564, 16.44], [4.327, 3.983, 15.852], [7.797, 0.153, 20.547], [5.74, 8.188, 14.371], [0.674, 0.718, 15.324], [8.956, 10.016, 18.876], [9.954, 6.995, 14.441], [8.648, 10.093, 15.935], [0.719, 8.315, 14.605], [8.837, 7.959, 13.781], [6.245, 2.817, 18.509], [4.564, 8.888, 16.993], [9.91, 10.054, 13.776], [4.806, 9.319, 15.331], [7.29, 2.382, 19.874], [2.481, 8.035, 17.731], [0.478, 1.182, 18.037]]}, "structure_after_r2SCAN": {"cell_angstrom": [10.5, 10.5, 30.0], "elements": "Si O O Si Si Si Si O O Si Si O Si O O O O O O Si O O Si O O O O Si O Si O Si O O O O O O Si O O O Si O Si O Si Si O Si O Si Si O O Si O O O O O O O Si O Si O O O O O O O O O Hf Hf Hf O O O Hf O Hf O Hf O Hf Hf Hf O O O Hf O O Hf Hf O O Hf Hf O O O Hf O O Hf O O Hf O O O O O Hf Hf O O Hf O O Hf O O Hf Hf O O O O O O O O O O O Hf O O O O O O O O O V Sm O Sm O O O V O O O V O Sm V O Sm O", "tags": "000110000011010101110110011001011111011101001111100011011110010010101010121212222212222122112112112121211122111211212122112212222111211211211122111111111111111111111111", "positions_angstrom": [[0.76, 0.581, 6.076], [4.452, 4.374, 8.241], [8.65, 3.185, 6.964], [3.682, 3.272, 12.292], [10.059, 5.431, 10.3], [4.683, 7.5, 6.775], [5.706, 1.906, 6.168], [0.191, 9.733, 6.782], [2.17, 0.05, 5.423], [8.631, 1.666, 6.375], [6.306, 7.464, 10.744], [4.714, 7.723, 10.473], [9.533, 9.768, 7.925], [0.886, 6.226, 13.265], [4.379, 6.017, 6.162], [8.992, 5.437, 11.524], [1.183, 1.844, 7.001], [8.999, 2.434, 15.957], [6.253, 6.616, 12.134], [8.295, 1.632, 12.122], [5.341, 3.475, 5.903], [5.856, 10.172, 9.308], [5.293, 6.833, 13.437], [3.704, 10.429, 7.678], [3.813, 7.754, 8.131], [5.247, 0.044, 11.884], [10.255, 6.962, 9.796], [9.352, 4.511, 7.568], [2.787, 3.875, 6.265], [1.121, 4.76, 12.575], [4.206, 8.718, 5.784], [5.344, 4.075, 14.649], [10.321, 9.598, 9.364], [5.692, 5.663, 14.491], [7.753, 0.895, 13.498], [7.428, 1.063, 10.874], [7.197, 1.58, 5.625], [7.097, 8.851, 11.104], [3.295, 4.275, 9.386], [1.353, 3.076, 16.225], [8.646, 0.603, 7.618], [3.909, 3.667, 10.743], [1.56, 3.396, 7.212], [2.054, 3.38, 8.757], [3.394, 7.358, 9.603], [2.552, 4.199, 12.963], [0.46, 8.387, 10.253], [3.708, 0.454, 11.551], [2.073, 8.182, 10.021], [7.62, 7.162, 7.924], [9.89, 1.242, 5.382], [4.726, 0.668, 8.708], [6.437, 10.3, 10.814], [2.788, 9.74, 12.026], [8.622, 8.436, 7.92], [8.962, 4.402, 12.778], [7.065, 6.824, 9.447], [3.768, 0.99, 9.984], [5.003, 3.5, 13.175], [9.582, 4.357, 9.164], [0.354, 4.46, 6.933], [0.375, 8.636, 11.856], [4.675, 0.869, 5.448], [4.265, 4.461, 6.617], [-0.054, 3.765, 13.046], [3.661, 10.243, 6.053], [2.959, 5.821, 9.692], [8.454, 5.859, 7.339], [0.948, 4.9, 10.966], [5.608, 1.663, 7.785], [7.978, 3.209, 12.367], [6.298, 7.531, 7.036], [1.662, 5.798, 17.072], [6.139, 1.608, 24.416], [4.122, 3.032, 18.453], [4.7, 1.607, 22.89], [3.583, 10.446, 20.272], [9.956, 5.102, 22.886], [5.813, 10.356, 22.604], [8.583, 5.101, 24.354], [3.287, 6.862, 22.411], [9.951, 1.606, 22.887], [5.303, 10.304, 19.155], [4.698, 8.608, 22.896], [3.285, 10.36, 22.408], [7.286, 10.355, 23.988], [8.545, 3.347, 22.403], [8.414, 6.985, 20.317], [7.289, 6.854, 23.989], [7.289, 3.352, 23.986], [9.332, 6.853, 18.549], [1.874, 4.077, 19.042], [3.327, 8.612, 24.368], [0.368, 5.509, 18.809], [2.218, 9.544, 19.144], [8.539, 6.857, 22.404], [0.221, 10.235, 19.378], [5.6, 8.395, 18.602], [0.887, 8.607, 24.415], [7.532, 5.209, 20.286], [2.036, 6.857, 23.993], [3.095, 3.072, 20.327], [5.822, 3.355, 22.595], [9.508, 1.556, 20.624], [6.347, 1.631, 17.25], [7.27, 1.246, 15.407], [0.572, 3.354, 22.595], [6.144, 5.103, 24.416], [8.672, 3.578, 20.158], [9.434, 4.055, 18.312], [0.276, 9.0, 17.671], [2.038, 3.354, 23.99], [4.153, 6.998, 18.516], [6.967, 8.301, 20.132], [0.565, 6.856, 22.602], [9.86, 8.74, 20.731], [0.563, 10.358, 22.602], [3.341, 6.749, 20.319], [2.034, 10.358, 23.992], [8.579, 8.607, 24.359], [3.08, 9.154, 14.645], [8.828, 8.704, 17.166], [3.329, 1.607, 24.365], [3.294, 3.353, 22.407], [2.126, 8.166, 13.039], [5.814, 6.858, 22.605], [0.892, 5.104, 24.416], [9.95, 8.607, 22.888], [4.705, 5.104, 22.892], [1.582, 6.929, 19.545], [8.778, 5.274, 14.135], [7.007, 7.926, 17.363], [8.535, 10.357, 22.402], [4.105, 4.978, 20.752], [4.561, 1.7, 20.821], [6.139, 8.606, 24.418], [2.032, 1.366, 20.224], [6.462, 4.248, 17.738], [0.886, 1.61, 24.417], [4.294, 8.516, 20.773], [2.734, 4.103, 17.11], [5.398, 0.379, 15.052], [3.332, 5.106, 24.36], [8.579, 1.601, 24.361], [9.794, 1.129, 12.043], [10.085, 5.109, 20.71], [6.695, 3.318, 15.139], [9.385, 6.874, 15.976], [3.236, 1.737, 12.407], [3.717, 6.938, 13.063], [0.14, 1.826, 16.332], [8.254, 4.667, 16.364], [4.137, 3.998, 15.719], [7.469, 0.175, 20.351], [5.645, 8.214, 14.282], [0.531, 0.677, 15.212], [8.707, 10.054, 18.656], [9.855, 6.986, 14.331], [8.407, 10.096, 15.751], [0.642, 8.272, 14.537], [8.761, 7.933, 13.611], [5.921, 2.814, 18.342], [4.449, 8.971, 16.833], [9.787, 10.079, 13.601], [4.677, 9.359, 15.182], [6.981, 2.446, 19.702], [2.238, 8.059, 17.346], [0.253, 1.206, 17.881]]}, "notes_on_the_results": {"known_limit": "Where our DFT code holds a lanthanide's 4f shell in the core, it uses pslibrary's PAW files with an added f projector. That projector was set by agreement with VASP, so a repeat in VASP isn't wholly independent. "}, "run_times": ["melt and quench of 2 cells with the learned potential PET-MAD, 64 runs (168 atoms): 2,203 to 5,305 s each on 4 vCPUs (AMD EPYC, Intel Xeon).", "r²SCAN relaxation in our DFT code, 128 runs (168 atoms): 153 to 782 s each on 16 vCPUs (AMD EPYC, Intel Xeon).", "HSE06 single point in our DFT code, 4 runs (168 atoms): 536 to 917 s each on 16 vCPUs (AMD EPYC)."]}